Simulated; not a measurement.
{"formula": "CdS", "space_group": "P6_3mc", "property": "the optical frequencies, with the atoms that move in each", "method": {"name": "lattice dynamics at Γ, starting from the crystal as relaxed in PBE", "program": "our DFT code", "run_in": "PBE", "as_run": ["Our DFT code calculated the vibrations at Γ by perturbation theory in PBE, for the relaxed crystal."], "in_general": "The harmonic frequencies at the zone centre of the primitive cell are calculated in the ground state's own method and magnetic order, for a metal or an insulator. They leave out the longitudinal shift, anharmonicity and the rest of the zone, so they can't show that a crystal is stable. Against 15 or more crystals' measurements, r²SCAN's and HSE06's highest frequency was typically 2 or 3% off, more if soft. Our DFT code gives the force constants, or VASP the forces on displaced atoms, from which our own scripts take them. The scripts impose the crystal's symmetry and the acoustic sum rule, and find the modes."}, "notes": ["Our DFT code calculated the vibrations at Γ by perturbation theory in PBE, for the relaxed crystal."], "values": {"lowest_optical_vibration_at_Γ_in_cm⁻¹": 44, "highest_vibration_at_Γ_without_the_longitudinal_shift_in_cm⁻¹": 280}, "structure": {"cell": {"a": 4.198, "c": 6.826}, "sites": [["Cd", "2b", "1/3", "2/3", 0], ["S", "2b", "1/3", "2/3", 0.377]], "relaxed_in": "PBE", "starting_structure": "a measured one from the Crystallography Open Database"}, "notes_on_the_results": {"notes": ["Optical vibrations at Γ in cm⁻¹, each with the element that has the largest share of its kinetic energy: 44 (×2, 84% Cd), 129 (98% Cd), 211 (78% S), 220 (×2, 78% S), 232 (×2, 84% S), 280 (98% S). In a polar crystal these are the transverse frequencies.", "Each element's frequency in cm⁻¹, if one of its atoms moved in every primitive cell, all in step, with the other atoms held, as a root mean square over sites and directions: Cd 108 and S 215. The root mean square of all the frequencies at Γ, with the three acoustic ones as zero, is 170 cm⁻¹."]}, "run_times": {"this_calculation": ["Our DFT code, PBE DFPT Γ-point phonons with their ground state (4 atoms, 320 k-points): 49 s on 4 vCPUs (Intel Xeon).", "Our DFT code, PBE DFPT Γ-point phonons with their ground state (4 atoms, 1,152 k-points): 48 s on 16 vCPUs (Intel Xeon).", "Together these used 16 vCPU-minutes."]}}